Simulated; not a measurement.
{"formula": "Ba8Sr2Zn", "space_group": "Immm", "property": "plasma frequency and Fermi velocity", "method": {"name": "r²SCAN", "program": "The DFT code and BoltzTraP2 26.3.1", "known_error": "In our tests on 28 metals, its plasma frequencies missed the measured ones by 13% in the median and were mostly too high, most of all in the magnets Fe and FeSn, at 1.7 and 2.6 times the measured."}, "notes": ["BoltzTraP2 interpolated the bands from 684 irreducible k-points. The sums over the Fermi surface are at 300 K, without spin–orbit coupling. The plasma frequency is Drude's, unscreened. All electrons are taken to have one mean free path λ, which isn't calculated. Correlations that make electrons heavier are left out.", "These are the figures of the magnetic order that is given, and can change much with that order.", "The remaining notes are on the crystal's structure and ground state.", "r²SCAN can give a metal moments that are too large, or that the real one lacks, and can choose the wrong order."], "caution": "The crystal's structure or ground state is in some doubt; see the notes after the results.", "structure": {"cell": {"a": 6.909, "b": 8.809, "c": 21.39}, "sites": [["Ba", "4g", 0, 0.2344, 0], ["Ba", "4i", 0, 0, 0.1945], ["Ba", "8l", 0, 0.2515, 0.3801], ["Sr", "4j", 0.5, 0, 0.3085], ["Zn", "2b", 0, 0.5, 0.5]], "relaxed_in": "r²SCAN", "starting_structure": "a calculated one from the Alexandria database"}, "values": {"plasma_frequency_eV": 1.3, "rms_fermi_velocity_1e5_m_per_s": 2.22, "resistivity_times_mean_free_path_1e-16_ohm_m2": 71.8, "lowest_plasma_frequency_eV": 0.83, "highest_plasma_frequency_eV": 1.53, "resistivity_times_mean_free_path_along_best_axis_1e-16_ohm_m2": 54.2, "resistivity_times_mean_free_path_along_worst_axis_1e-16_ohm_m2": 146, "spin_polarisation_of_current_percent": -30}, "ground_state": {"method": "r²SCAN", "program": "dft", "energy_above_hull_meV_per_atom": 36, "magnetic_order": "ferromagnetic", "kind_of_order_is_decided_in_this_method": false}, "notes_on_the_results": {"notes": ["The plasma frequency is 1.53 eV along a, 1.43 along b and 0.83 along c, with a root mean square of 1.30.", "The resistivity times λ is 54.2 × 10⁻¹⁶ Ω m² along a, 60.7 along b and 146 along c, with a harmonic mean of 71.8.", "The mean plasma frequency is 0.77 eV for the majority spin and 1.05 eV for the minority spin, which add in squares. In these sums the two spins have 0.43 and 0.35 states per eV and atom, with root-mean-square velocities of 1.78 and 2.65 × 10⁵ m/s. With one relaxation time, the current's spin polarisation is 30%, in favour of the minority spin.", "The remaining notes are on the crystal's structure and ground state.", "The crystal's relaxation began in space group C2/m with 11 atoms in the primitive cell, and ended within 0.03 Å of the higher symmetry of space group Immm.", "The magnetic order is undecided, since no order with opposed spins was tried."]}, "run_times": {"this_property": ["r²SCAN single point with band energies, 7 runs (11 atoms, 144 k-points, spin-polarised): from 59 s (bands at 43 k-points) to 2.8 min (bands at 684 k-points) on 16 vCPUs (AMD EPYC), summing to 14 min.", "BoltzTraP2, band interpolation and Boltzmann transport, 4 runs (11 atoms): from 4 s (20 bands, 43 irreducible k-points) to 5 s (21 bands, 684 irreducible k-points) on 4 vCPUs (AMD EPYC), summing to 17 s.", "Together these used 3.6 vCPU-hours."]}}